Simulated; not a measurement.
{"formula": "LuNiGa2", "space_group": "Cmcm", "property": "relaxed structure and formation energy", "method": {"name": "r²SCAN", "program": "dft", "known_error": "On alloys and other crystals with few anions or none in our tests, it missed measured formation enthalpies by 0.05 eV per atom and volumes by 1.5% on average. Its competing phases and elements may have used one too. Put on one zero, their energies agreed within 0.13 meV per atom in nine of ten, but about one magnetic run in fifty ended in another state."}, "notes": ["A learned potential took the relaxation's first steps, and DFT finished it. No distortion of lower symmetry was looked for, except any that an order of spins or orbitals brings, so the crystal may be unstable against one.", "The hull is built from a list of measured and predicted phases of these elements, in the same method. Most of those were relaxed by a learned potential and then loosely by DFT, which in a few left the potential's cell as it was.", "In our tests the cohesive energies of 22 transition metals missed by 0.4 eV per atom on average, and a compound carries its elements' errors in proportion.", "The states at the Fermi level are averaged over about 0.1 eV."], "caution": "Some of these results are doubtful; see the notes after them.", "values": {"formation_energy_eV_per_atom": -0.683, "energy_above_hull_meV_per_atom": 0, "cohesive_energy_eV_per_atom": 4.35, "band_gap_eV": 0.0, "states_at_fermi_level_per_eV_per_atom": 0.33, "unenhanced_sommerfeld_coefficient_mJ_per_K2_per_mol_of_atoms": 0.78, "density_g_per_cm3": 9.55, "volume_Å3_per_atom": 16.23, "magnetic_order": "none", "dimensions_of_bonding": 3, "is_polar": false, "nearest_neighbours_Å": {"Ni–Ga": 2.46, "Lu–Ni": 2.77}, "neighbours": {"Lu": "3 Ni (1 at 2.77 and 2 at 2.94 Å), 10 Ga (4 at 2.91, 2 at 3.07 and 4 at 3.19 Å) and 2 Lu at 3.57 Å [2 more Ni at 3.52 Å]", "Ni": "6 Ga (2 at 2.46 and 4 at 2.49 Å) and 3 Lu (1 at 2.77 and 2 at 2.94 Å)", "Ga": "3 Ni (1 at 2.46 and 2 at 2.49 Å), 4 Ga (1 at 2.57, 1 at 2.85 and 2 at 3.02 Å) and 5 Lu (2 at 2.91, 1 at 3.07 and 2 at 3.19 Å)"}, "shortest_distances_of_other_pairs_Å": {"Ni–Ni": 3.93}, "lowest_mixture_of_other_formulas": [{"formula": "Lu2NiGa3", "space_group": "P6_3/mmc", "share_of_atoms": 0.5, "formation_energy_eV_per_atom": -0.707, "structure_is_by_analogy": true}, {"formula": "LuNi2Ga3", "space_group": "P6/mmm", "share_of_atoms": 0.5, "formation_energy_eV_per_atom": -0.573, "structure_is_by_analogy": true}], "energy_above_that_mixture_meV_per_atom": -43}, "structure": {"cell": {"a": 4.061, "b": 9.787, "c": 6.532}, "sites": [["Lu", "4c", 0, 0.0736, 0.25], ["Ni", "4c", 0, 0.7909, 0.25], ["Ga", "8f", 0, 0.3586, 0.0531]], "relaxed_in": "r²SCAN", "before_relaxation": {"source": "a calculated one from the Materials Project", "space_group": "Cmcm", "cell": {"a": 4.12, "b": 9.841, "c": 6.586}, "sites": [["Lu", "4c", 0, 0.0751, 0.25], ["Ni", "4c", 0, 0.7921, 0.25], ["Ga", "8f", 0, 0.3607, 0.0526]]}}, "notes_on_the_results": {"notes": ["The formation energy is relative to hcp Lu (ferromagnetic in r²SCAN, unlike the real metal; the moments lower it by about 25 meV per atom), ferromagnetic fcc Ni and α-Ga.", "Learned potentials relaxed some other structures of this formula and put them higher, and DFT didn't calculate them, so one may still be lower. The nearest is in space group Cmmm, and is estimated to lie about 45 meV per atom higher.", "The relaxed crystal is itself among the listed phases, one from the Materials Project, and the Materials Project or the COD lists a sample in its space group.", "No lower state came from starting with parallel spins."]}, "run_times": {"relaxation_and_ground_state": ["r²SCAN single point, 5 runs (8 atoms): from 11 s (240 k-points, light settings) to 32 s (750 k-points) on 4 vCPUs (AMD EPYC), summing to 91 s.", "r²SCAN relaxation, 2 runs (8 atoms): 9 s (288 k-points, 7 steps) and 11 s (750 k-points, 5 steps) on 16 vCPUs (AMD EPYC).", "r²SCAN single point with band energies (8 atoms, 320 k-points, bands at 301 k-points): 13 s on 16 vCPUs (AMD EPYC).", "Together these used 15 vCPU-minutes."]}}